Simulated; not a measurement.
{"formula": "VPO4", "space_group": "Cmcm", "property": "quasiparticle band gap", "method": {"name": "G₀W₀ from r²SCAN, without phonons or spin–orbit coupling, but for the values that name the coupling", "program": "VASP 6.6.1", "known_error": "In our tests on 16 magnetic insulators of 3d metals, G₀W₀ from r²SCAN missed the measured gap, mostly an optical one, by 0.35 eV on average and by 1.1 at worst, and was usually too narrow."}, "notes": ["The d orbitals of V are filled as in the ground state, but neither r²SCAN nor G₀W₀ has a U.", "Whether the gap is direct is judged in the zone of the magnetic cell, which is twice as large as the crystal's primitive cell and folds its bands.", "Excitations within a partly filled d shell can absorb light far below this gap.", "VASP gives the quasiparticle levels, in the ground state's magnetic order, and our own scripts extrapolate them in k-points and basis and interpolate them between k-points.", "The remaining notes are on the crystal's structure and ground state.", "r²SCAN+U can choose the wrong magnetic order, or give one to a crystal that really has none."], "caution": "Some of these results are doubtful; see the notes after them.", "values": {"band_gap_eV": 2.76, "gap_type": "direct, or nearly so", "least_direct_gap_eV": 2.76, "numerical_error_eV": 0.22, "band_gap_with_spin_orbit_eV": 2.76, "band_gap_in_r²SCAN_eV": 0.85, "quasiparticle_weight_at_valence_top": 0.69, "quasiparticle_weight_at_conduction_bottom": 0.7}, "structure": {"cell": {"a": 5.25, "b": 7.811, "c": 6.296}, "sites": [["V", "4a", 0, 0, 0], ["P", "4c", 0, 0.3504, 0.25], ["O", "8f", 0, 0.2438, 0.0483], ["O", "8g", 0.2431, 0.4659, 0.25]], "relaxed_in": "r²SCAN+U (U = 1 eV on V)", "starting_structure": "a measured one from the Crystallography Open Database"}, "ground_state": {"method": "r²SCAN+U", "program": "our DFT code", "energy_above_hull_meV_per_atom": 0, "band_gap_eV": 1.5, "magnetic_order": "antiferromagnetic"}, "notes_on_the_results": {"notes": ["Other k-points, in another valley or along a flat band, lie so near an edge in energy that whether the gap is direct is too close to tell.", "By their charge within the atoms' spheres, the states at the top are 75% V d and 13% O p, and those at the bottom 75% V d. In these runs r²SCAN's own gap is 0.85 eV. The electrons' permittivity ε∞, in the RPA on r²SCAN's orbitals, is 3.8 on the finest mesh. The quasiparticles' weights Z are 0.69 at the top and 0.70 at the bottom.", "Convergence: meshes of 8 and 12 k-points, with the screening and the empty bands cut off at 100 eV, put the two edge states 2.86 eV apart. Extrapolating the mesh changes that by +0.01 eV, and extrapolating the basis by −0.11 eV. These steps are numerical, and only their sum is G₀W₀'s gap. The basis's effect was found on a coarse mesh, in the chemical cell with parallel spins, with cutoffs of up to 400 eV, and carried to these states by a fit on their orbitals. The gap's numerical error is about ±0.22 eV, mostly from the basis.", "With spin–orbit coupling and the spins along c, the gap is 2.76 eV. The shifts are those of like states in PBEsol+U, at the edges' k-points and others near them in energy. They are found in a fixed potential, so any reordering of the d orbitals is left out. Self-consistent r²SCAN+U was tried first, but didn't finish, or didn't reach this state or find its like levels."]}, "run_times": {"this_property": ["Our DFT code, r²SCAN+U single point with band energies (24 atoms, 144 k-points, bands at 3 k-points, spin-polarised): 10 s on 16 vCPUs (AMD EPYC)."]}}